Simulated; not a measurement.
{"formula": "Ba4P2O", "space_group": "I4mm", "property": "electronic permittivity and Born charges", "method": {"name": "HSE06 perturbation theory, with the ions held, on the structure from r²SCAN+rVV10", "program": "dft", "known_error": "In our tests of HSE06 on 19 crystals without moments, the electronic permittivity was typically 2% from the measured one, and at worst 35% too low."}, "notes": ["The indices and the reflectance, at normal incidence, hold well below the gap and above the vibrations, and the polarisability is by Clausius and Mossotti's relation. A single permittivity is a mean over directions, and the single index and the reflectance follow from the mean electronic permittivity. The principal indices are listed lowest first, and the birefringence is their spread.", "Tensors have x along a and y in the plane of a and b, and a Born tensor is that of the atom at its site's listed position, with a row for each direction of the field. An element's sites are numbered in the structure's order.", "The structure's stability wasn't tested in HSE06."], "caution": "Some of these results are doubtful; see the notes after them.", "structure": {"cell": {"a": 5.062, "c": 17.093}, "sites": [["Ba", "2a", 0, 0, 0], ["Ba", "2a", 0, 0, 0.3576], ["Ba", "4b", 0, 0.5, 0.1752], ["P", "2a", 0, 0, 0.539], ["P", "2a", 0, 0, 0.8088], ["O", "2a", 0, 0, 0.1551]], "relaxed_in": "r²SCAN+rVV10", "starting_structure": "a guess, made by putting other elements into another crystal's structure, and relaxing or resizing it with learned potentials"}, "values": {"electronic_permittivity": 6.88, "refractive_index": 2.62, "principal_refractive_indices": [2.603, 2.634, 2.634], "birefringence": 0.03, "reflectance_below_the_gap": 0.201, "electronic_polarisability_Å3_per_formula_unit": 34.6, "electronic_permittivity_tensor": [[6.94, 0, 0], [0, 6.94, 0], [0, 0, 6.78]], "born_charges_e": [{"site": "Ba1", "mean": 2.61, "tensor": [[2.52, 0, 0], [0, 2.52, 0], [0, 0, 2.78]]}, {"site": "Ba2", "mean": 2.47, "tensor": [[2.4, 0, 0], [0, 2.4, 0], [0, 0, 2.62]]}, {"site": "Ba3", "mean": 2.65, "tensor": [[2.82, 0, 0], [0, 2.78, 0], [0, 0, 2.35]]}, {"site": "P1", "mean": -3.62, "tensor": [[-3.51, 0, 0], [0, -3.51, 0], [0, 0, -3.83]]}, {"site": "P2", "mean": -3.62, "tensor": [[-3.67, 0, 0], [0, -3.67, 0], [0, 0, -3.51]]}, {"site": "O", "mean": -3.15, "tensor": [[-3.34, 0, 0], [0, -3.34, 0], [0, 0, -2.76]]}]}, "ground_state": {"method": "r²SCAN+rVV10", "program": "dft", "energy_above_hull_meV_per_atom": 9, "magnetic_order": "none"}, "notes_on_the_results": {"notes": ["Those differ slightly, which adds to the error of any difference between the runs, and can by itself fail a check.", "The field's first k-mesh was too coarse, so HSE06's response is from a finer one.", "Where the gap without exact exchange is narrow or closed, as it is here, HSE06's electronic permittivity can be far off.", "The remaining notes are on the crystal's structure and ground state.", "The crystal lies 9 meV per atom above another structure of this formula, one from the Materials Project in space group Cmce.", "At its size, the gap in r²SCAN+rVV10 is typically 20 to 40% too narrow, by our tests, and can be under half the real one."]}, "run_times": {"this_property": ["HSE06 single point (7 atoms, 36 k-points): 16 s on 16 vCPUs (Intel Xeon).", "HSE06 DFPT permittivity and Born charges with their ground state (7 atoms, 36 k-points): 7.2 min on 16 vCPUs (Intel Xeon).", "r²SCAN DFPT permittivity and Born charges with their ground state (7 atoms, 36 k-points): 77 s on 4 vCPUs (Intel Xeon).", "r²SCAN DFPT permittivity and Born charges with their ground state (7 atoms, 100 k-points, 11×11×11 k-mesh for the density and further k-points of its own for the field's response): 83 s on 16 vCPUs (Intel Xeon).", "HSE06 DFPT permittivity and Born charges with their ground state (7 atoms, 147 k-points, further k-points of its own for the field's response): 2.0 min on 32 vCPUs (Intel Xeon).", "Together these used 3.5 vCPU-hours."]}}